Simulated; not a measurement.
{"formula": "La2Mg3Pd2", "space_group": "C2/m", "property": "plasma frequency and Fermi velocity", "method": {"name": "r²SCAN", "program": "The DFT code and BoltzTraP2 26.3.1", "known_error": "In our tests on 28 metals, its plasma frequencies missed the measured ones by 13% in the median and were mostly too high, most of all in the magnets Fe and FeSn, at 1.7 and 2.6 times the measured."}, "notes": ["BoltzTraP2 interpolated the bands from 988 irreducible k-points. The sums over the Fermi surface are at 300 K, without spin–orbit coupling. The plasma frequency is Drude's, unscreened. All electrons are taken to have one mean free path λ, which isn't calculated. Correlations that make electrons heavier are left out."], "structure": {"cell": {"a": 10.559, "b": 4.372, "c": 7.905, "beta": 113.47}, "sites": [["La", "4i", 0.3585, 0, 0.2208], ["Mg", "2a", 0, 0, 0], ["Mg", "4i", 0.1371, 0, 0.4377], ["Pd", "4i", 0.3581, 0, 0.7914]], "relaxed_in": "r²SCAN", "starting_structure": "a calculated one from the Alexandria database"}, "values": {"plasma_frequency_eV": 3.39, "rms_fermi_velocity_1e5_m_per_s": 4.19, "resistivity_times_mean_free_path_1e-16_ohm_m2": 19.4, "lowest_plasma_frequency_eV": 2.45, "highest_plasma_frequency_eV": 4.15, "resistivity_times_mean_free_path_along_best_axis_1e-16_ohm_m2": 13.9, "resistivity_times_mean_free_path_along_worst_axis_1e-16_ohm_m2": 32.6}, "ground_state": {"method": "r²SCAN", "program": "dft", "energy_above_hull_meV_per_atom": 29, "magnetic_order": "none"}, "notes_on_the_results": {"notes": ["The plasma frequency is 4.15 eV along b, 3.35 at 12° from c and 2.45 at 12° from the normal to the bc plane, with a root mean square of 3.39. On their own k-mesh, these sums have 0.60 states per eV and atom at the Fermi level.", "The resistivity times λ is 13.9 × 10⁻¹⁶ Ω m² along b, 19.0 at 11° from c and 32.6 at 11° from the normal to the bc plane, with a harmonic mean of 19.4."]}, "run_times": {"this_property": ["r²SCAN single point with band energies, 5 runs (7 atoms, 288 k-points): from 9 s (bands at 352 k-points) to 22 s (bands at 988 k-points) on 16 vCPUs (AMD EPYC), summing to 64 s.", "BoltzTraP2, band interpolation and Boltzmann transport, 3 runs (7 atoms, 5 bands): from 4 s (134 irreducible k-points) to 8 s (988 irreducible k-points) on 4 vCPUs (AMD EPYC), summing to 17 s.", "Together these used 18 vCPU-minutes."]}}